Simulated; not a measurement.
{"material": "Pnma PdGe(011) on Fd-3m LiZn(100)", "family": "joints between two conductors", "design": {"substrate": "LiZn", "film": "PdGe", "fit": 1}, "method": "One abrupt interface between two stoichiometric slabs in vacuum, at 0 K, with the film strained to the substrate. Indices are on the axes of each space group's standard setting. Each crystal was relaxed beforehand in r²SCAN+rVV10 in VASP. The learned potential PET-MAD ranked its faces and endings, and with D3 chose the arrangement, and but for magnetic metals and some other magnets set the film's thinning and inner displacements and each slab's far face, which DFT holds as they are. r²SCAN+rVV10 in our DFT code (PAW, 480 eV, dipole correction) relaxed up to 6 Å on each side of the interface, and the same atoms of each slab alone, for up to three pairs of endings. The values are those of the pair with the highest work of separation less the cost of its two cuts, which is the potential's less what the bare slabs gain in DFT.", "check_against_measurements": {"summary": "The works were compared with published values for 30 pairs. The 6 pairs of solid elements, whose values rest on estimated surface energies, were 0.27 J/m² off (root mean square), but the 24 of a metal on a carbide, nitride or boride, mostly measured as liquid drops and then raised by 28% (the median by which the solid metals' calculated surface energies exceed their liquids' measured surface tensions), were 1.3 J/m² too high on average, and their differences hardly beat predicting none (1.15 against 1.26 J/m²). The work functions of 41 faces, nearly all of elements, were 0.31 eV off, and 0.11 eV too low on average. Works between other compounds, and the distance, are unchecked. About a fifth of the library was added after this comparison: most of its magnets, ordered alloys and semimetals, every crystal of over 24 atoms, and those with Pr, Nd or a noble gas.", "properties": {"work of separation": {"bar": "missed, with an error in a change of 1.18 J/m², against a bar of 0.45 and 1.44 for predicting no change", "least_change_taken_as_resolved": "1.45 J/m²"}, "contact potential": {"bar": "missed, with an error in a change of 0.41 eV, against a bar of 0.30 and 0.82 for predicting no change", "least_change_taken_as_resolved": "0.45 eV"}}}, "warnings": ["Nothing tests how far the two crystals would react in time, or whether this interface could be grown. Other faces, endings or oxygen contents can give very different values."], "caution": "Some of these results are doubtful; see the notes after them.", "substrate": {"formula": "LiZn", "space_group": "Fd-3m", "lattice_lengths_A": [6.076, 6.076, 6.076], "face": "(100)", "cells_in_the_ending": 1, "outer_planes_before_relaxing": "LiZn, LiZn at 1.5 Å", "on_the_relaxed_bare_face": "each element's outermost atom lies at a depth of 0.0 Å for Li and 0.4 Å for Zn", "bare_work_function_eV": 3.38}, "film": {"formula": "PdGe", "space_group": "Pnma", "lattice_lengths_A": [5.766, 3.518, 6.301], "face": "(011)", "cells_in_the_ending": 1, "outer_planes_before_relaxing": "Ge₂, Pd₂ at 0.8 Å, Pd₂ at 1.2 Å, Ge₂ at 2.0 Å", "on_the_relaxed_bare_face": "each element's outermost atom lies at a depth of 0.0 Å for Ge and 0.9 Å for Pd", "note": "The lattice lengths are the unstrained crystal's, and the bare levels the strained film's.", "bare_work_function_eV": 4.68}, "fit": "3 cells of PdGe(011) on 7 of LiZn(100), with [1-11] along [01-3], in 129.2 Å² and 208 atoms; the film is strained by +4.3% and −0.7% in the plane and −1.8% along its normal", "values": {"work_of_separation_J_per_m2": 1.97, "shortest_distance_across_A": 2.45, "contact_potential_eV": 1.3}, "standard_errors": {}, "definitions": {"work_of_separation_J_per_m2": "The energy to part the interface into two relaxed slabs, with the film still strained.", "shortest_distance_across_A": "The shortest distance between an atom of the substrate and one of the film.", "contact_potential_eV": "The film's work function less the substrate's, on the bare faces that join."}, "search": ["the learned potential PET-MAD, with D3's dispersion, relaxed 32 placings, and has a work of separation of 2.09 J/m² for this one", "LiZn ends, before relaxing and in one cell of its face, in LiZn, LiZn at 1.5 Å", "PdGe ends, before relaxing and in one cell of its face, in Ge₂, Pd₂ at 0.8 Å, Pd₂ at 1.2 Å, Ge₂ at 2.0 Å"], "other_endings": [], "bonding": "shortest distance across 2.45 Å (Ge–Zn, the film's atom first); contacts within 1.17 times their covalent radii and 0.7 Å of both atoms' shortest: Ge–Zn 9.3 per nm² at 2.45–2.75 Å, Ge–Li 12.4 per nm² at 2.48–2.90 Å, Pd–Li 13.2 per nm² at 2.51–3.06 Å, Pd–Zn 7.7 per nm² at 2.60–2.91 Å", "structure": {"cell_A": [[4.297, 8.593, 0.0], [-12.89, 4.297, 0.0], [0.0, 0.0, 36.0]], "symbols": "Li Zn Li Zn Li Zn Li Zn Li Zn Li Zn Li Zn Li Zn Li Zn Li Zn Li Zn Li Zn Li Zn Li Zn Li Zn Li Zn Li Zn Li Zn Li Zn Li Zn Li Zn Li Zn Li Zn Li Zn Li Zn Li Zn Li Zn Li Zn Li Zn Li Zn Li Zn Li Zn Li Zn Li Zn Li Zn Li Zn Li Zn Li Zn Li Zn Li Zn Li Zn Li Zn Li Zn Li Zn Li Zn Li Zn Li Zn Li Zn Li Zn Li Zn Li Zn Li Zn Li Zn Li Zn Li Zn Li Zn Ge Ge Pd Pd Pd Pd Ge Ge Ge Ge Pd Pd Pd Pd Ge Ge Ge Ge Pd Pd Pd Pd Ge Ge Ge Ge Pd Pd Pd Pd Ge Ge Ge Ge Pd Pd Pd Pd Ge Ge Ge Ge Pd Pd Pd Pd Ge Ge Ge Ge Pd Pd Pd Pd Ge Ge Ge Ge Pd Pd Pd Pd Ge Ge Ge Ge Pd Pd Pd Pd Ge Ge Ge Ge Pd Pd Pd Pd Ge Ge Ge Ge Pd Pd Pd Pd Ge Ge Ge Ge Pd Pd Pd Pd Ge Ge", "substrate_atoms": 112, "positions_from_the_learned_potential_A": [[-6.45, 4.3, 6.55], [-8.6, 6.45, 6.99], [-6.45, 6.45, 8.38], [-8.59, 4.3, 8.29], [-8.59, 6.45, 9.89], [-6.44, 4.3, 9.8], [-8.59, 4.3, 11.32], [-6.45, 6.45, 11.32], [-6.43, 4.27, 12.82], [-8.58, 6.44, 12.76], [-6.51, 6.37, 14.29], [-8.57, 4.29, 14.28], [-8.35, 6.13, 16.28], [-6.43, 4.19, 15.77], [-9.22, 3.72, 17.94], [-5.75, 6.28, 17.02], [-6.45, 8.6, 6.55], [-8.6, 10.74, 6.99], [-6.45, 10.74, 8.38], [-8.59, 8.59, 8.29], [-8.59, 10.74, 9.89], [-6.44, 8.59, 9.8], [-8.59, 8.59, 11.32], [-6.45, 10.74, 11.32], [-6.46, 8.56, 12.79], [-8.68, 10.74, 12.89], [-6.5, 10.65, 14.38], [-8.54, 8.5, 14.32], [-8.83, 10.78, 15.75], [-6.48, 8.45, 15.82], [-8.94, 8.7, 17.16], [-6.62, 10.61, 17.15], [-2.15, 4.3, 6.55], [-4.3, 6.45, 6.99], [-2.15, 6.45, 8.38], [-4.3, 4.3, 8.29], [-4.3, 6.45, 9.89], [-2.15, 4.3, 9.8], [-4.3, 4.3, 11.32], [-2.15, 6.45, 11.32], [-2.13, 4.34, 12.8], [-4.29, 6.44, 12.75], [-1.98, 6.5, 14.24], [-4.27, 4.23, 14.25], [-4.19, 6.48, 15.27], [-2.11, 4.54, 15.91], [-4.14, 4.09, 17.7], [-3.1, 6.52, 17.36], [-2.15, 8.6, 6.55], [-4.3, 10.74, 6.99], [-6.45, 2.15, 8.38], [-4.3, 8.59, 8.29], [-4.3, 10.74, 9.89], [-2.15, 8.59, 9.8], [-4.3, 8.59, 11.32], [-2.15, 10.74, 11.32], [-2.18, 8.6, 12.8], [-4.33, 10.77, 12.8], [-2.17, 10.7, 14.29], [-4.36, 8.68, 14.21], [-4.31, 10.74, 15.81], [-2.31, 8.6, 15.78], [-4.57, 8.66, 17.72], [-6.39, 2.13, 17.27], [-10.74, 4.3, 6.55], [-0.01, 2.15, 6.99], [-10.74, 6.45, 8.38], [-0.0, 0.0, 8.29], [-0.0, 2.15, 9.89], [-10.74, 4.3, 9.8], [-12.89, 4.3, 11.32], [-10.74, 6.45, 11.32], [-10.75, 4.24, 12.81], [0.06, 2.19, 12.88], [-10.54, 6.26, 14.32], [0.02, 0.05, 14.35], [0.26, 2.26, 15.84], [-10.68, 4.21, 15.79], [-0.06, 0.03, 17.2], [-10.56, 6.3, 17.54], [2.15, 4.3, 6.55], [-0.01, 6.45, 6.99], [2.15, 6.45, 8.38], [-0.0, 4.3, 8.29], [-0.0, 6.45, 9.89], [2.15, 4.3, 9.8], [0.0, 4.3, 11.32], [2.15, 6.45, 11.32], [2.14, 4.31, 12.84], [0.03, 6.45, 12.73], [1.85, 6.47, 14.55], [-0.05, 4.45, 14.39], [-0.37, 6.88, 16.51], [-10.71, 8.4, 15.49], [0.85, 4.55, 17.52], [2.04, 7.02, 17.53], [2.15, 8.6, 6.55], [-4.3, 2.15, 6.99], [-2.15, 2.15, 8.38], [-0.0, 8.59, 8.29], [-4.3, 2.15, 9.89], [2.15, 8.59, 9.8], [0.0, 8.59, 11.32], [-2.15, 2.15, 11.32], [2.15, 8.6, 12.87], [-4.27, 2.11, 12.83], [-2.07, 2.35, 14.37], [-0.07, 8.53, 14.27], [-4.3, 2.07, 15.73], [2.07, 8.76, 15.67], [0.66, 9.33, 18.03], [-1.96, 2.32, 17.06], [1.65, 4.71, 29.45], [1.77, 8.51, 29.45], [0.26, 6.64, 28.64], [-3.39, 9.48, 28.59], [-0.3, 9.49, 28.37], [3.12, 6.61, 28.38], [-0.43, 4.19, 27.79], [-1.87, 7.56, 27.78], [1.4, 6.27, 26.52], [-2.93, 1.43, 26.53], [-0.14, 8.11, 25.78], [-2.2, 3.83, 25.77], [-5.01, 2.45, 25.49], [2.89, 8.21, 25.48], [-0.74, 5.75, 24.68], [-2.2, 9.14, 24.68], [1.06, 7.94, 23.58], [-10.38, 8.86, 23.57], [-0.45, 9.81, 22.82], [-2.58, 5.53, 22.77], [0.43, 5.57, 22.51], [-1.79, 1.28, 22.43], [-1.03, 7.43, 21.66], [-1.12, 3.65, 21.78], [0.63, 9.47, 20.58], [2.14, 6.13, 20.52], [0.57, 4.18, 19.99], [-2.84, 7.0, 19.97], [0.09, 7.07, 19.36], [-2.17, 2.75, 19.65], [-1.75, 8.54, 18.33], [-1.48, 5.05, 18.62], [-4.08, 3.28, 29.45], [-3.96, 7.08, 29.45], [-5.47, 5.2, 28.64], [-9.12, 8.05, 28.59], [-6.03, 8.06, 28.37], [-2.61, 5.18, 28.38], [-6.16, 2.76, 27.79], [-7.6, 6.13, 27.78], [-4.32, 4.84, 26.52], [-4.36, 8.6, 26.53], [-5.87, 6.68, 25.78], [-3.63, 10.99, 25.77], [-6.44, 9.61, 25.49], [-2.84, 6.78, 25.48], [-6.47, 4.32, 24.68], [-7.93, 7.71, 24.68], [-4.69, 6.53, 23.57], [-3.26, 3.12, 23.59], [-6.14, 8.43, 22.8], [-8.28, 4.11, 22.79], [-5.31, 4.16, 22.46], [-3.16, 8.48, 22.46], [-6.82, 6.03, 21.65], [-6.79, 2.27, 21.67], [-4.93, 8.26, 20.56], [-3.57, 4.65, 20.57], [-5.12, 2.82, 19.79], [-8.58, 5.75, 19.58], [-5.47, 5.95, 19.58], [-3.44, 10.09, 19.54], [-7.05, 7.81, 18.61], [-6.85, 4.24, 18.44], [-5.51, 10.44, 29.45], [-9.69, 5.65, 29.45], [-11.2, 3.77, 28.64], [-1.96, 2.32, 28.59], [1.14, 2.33, 28.37], [-8.34, 3.75, 28.38], [-7.6, 9.92, 27.79], [-0.44, 0.4, 27.78], [-10.05, 3.4, 26.52], [-10.09, 7.16, 26.53], [-11.6, 5.25, 25.78], [-9.36, 9.56, 25.77], [0.72, 3.89, 25.49], [-8.57, 5.35, 25.48], [-7.9, 11.48, 24.68], [-0.76, 1.98, 24.68], [-10.39, 5.11, 23.57], [-4.65, 10.31, 23.58], [1.0, 2.66, 22.78], [3.16, 6.95, 22.74], [-6.7, 11.36, 22.43], [-8.91, 7.07, 22.39], [-12.56, 4.57, 21.64], [-8.18, 9.46, 21.69], [-10.73, 6.62, 20.52], [-9.19, 3.42, 20.53], [-6.42, 10.1, 19.77], [2.84, 8.49, 19.79], [-11.4, 4.32, 19.44], [-9.26, 8.54, 19.66], [0.02, 2.03, 18.67], [-8.63, 10.87, 18.7]], "relaxed_positions_A": [[-6.45, 4.3, 6.55], [-8.6, 6.45, 6.99], [-6.45, 6.45, 8.38], [-8.59, 4.3, 8.29], [-8.59, 6.45, 9.89], [-6.44, 4.3, 9.8], [-8.59, 4.3, 11.32], [-6.45, 6.45, 11.32], [-6.43, 4.28, 12.82], [-8.58, 6.44, 12.77], [-6.51, 6.37, 14.33], [-8.57, 4.29, 14.31], [-8.36, 6.11, 16.32], [-6.42, 4.2, 15.85], [-9.22, 3.7, 18.01], [-5.78, 6.28, 17.13], [-6.45, 8.6, 6.55], [-8.6, 10.74, 6.99], [-6.45, 10.74, 8.38], [-8.59, 8.59, 8.29], [-8.59, 10.74, 9.89], [-6.44, 8.59, 9.8], [-8.59, 8.59, 11.32], [-6.45, 10.74, 11.32], [-6.45, 8.56, 12.79], [-8.67, 10.74, 12.89], [-6.51, 10.64, 14.42], [-8.52, 8.48, 14.37], [-8.85, 10.75, 15.81], [-6.47, 8.45, 15.91], [-8.9, 8.67, 17.25], [-6.64, 10.64, 17.22], [-2.15, 4.3, 6.55], [-4.3, 6.45, 6.99], [-2.15, 6.45, 8.38], [-4.3, 4.3, 8.29], [-4.3, 6.45, 9.89], [-2.15, 4.3, 9.8], [-4.3, 4.3, 11.32], [-2.15, 6.45, 11.32], [-2.13, 4.34, 12.8], [-4.28, 6.45, 12.79], [-1.97, 6.5, 14.28], [-4.26, 4.24, 14.31], [-4.19, 6.49, 15.37], [-2.12, 4.54, 16.0], [-4.14, 4.08, 17.79], [-3.11, 6.53, 17.47], [-2.15, 8.6, 6.55], [-4.3, 10.74, 6.99], [-6.45, 2.15, 8.38], [-4.3, 8.59, 8.29], [-4.3, 10.74, 9.89], [-2.15, 8.59, 9.8], [-4.3, 8.59, 11.32], [-2.15, 10.74, 11.32], [-2.18, 8.6, 12.81], [-4.33, 10.77, 12.81], [-2.18, 10.71, 14.32], [-4.36, 8.69, 14.28], [-4.3, 10.77, 15.88], [-2.3, 8.61, 15.87], [-4.59, 8.67, 17.83], [-6.38, 2.14, 17.33], [-10.74, 4.3, 6.55], [-0.01, 2.15, 6.99], [-10.74, 6.45, 8.38], [-0.0, 0.0, 8.29], [-0.0, 2.15, 9.89], [-10.74, 4.3, 9.8], [-12.89, 4.3, 11.32], [-10.74, 6.45, 11.32], [-10.76, 4.24, 12.81], [0.05, 2.17, 12.87], [-10.55, 6.26, 14.33], [0.04, 0.05, 14.43], [0.27, 2.26, 15.88], [-10.66, 4.22, 15.86], [-0.03, 0.03, 17.27], [-10.56, 6.27, 17.59], [2.15, 4.3, 6.55], [-0.01, 6.45, 6.99], [2.15, 6.45, 8.38], [-0.0, 4.3, 8.29], [-0.0, 6.45, 9.89], [2.15, 4.3, 9.8], [0.0, 4.3, 11.32], [2.15, 6.45, 11.32], [2.14, 4.3, 12.86], [0.02, 6.44, 12.73], [1.83, 6.46, 14.56], [-0.06, 4.46, 14.45], [-0.36, 6.89, 16.57], [-10.69, 8.4, 15.57], [0.8, 4.52, 17.57], [2.03, 7.02, 17.61], [2.15, 8.6, 6.55], [-4.3, 2.15, 6.99], [-2.15, 2.15, 8.38], [-0.0, 8.59, 8.29], [-4.3, 2.15, 9.89], [2.15, 8.59, 9.8], [0.0, 8.59, 11.32], [-2.15, 2.15, 11.32], [2.17, 8.6, 12.89], [-4.28, 2.12, 12.84], [-2.07, 2.34, 14.41], [-0.06, 8.53, 14.31], [-4.29, 2.07, 15.78], [2.08, 8.74, 15.74], [0.64, 9.33, 18.09], [-1.95, 2.29, 17.11], [1.64, 4.77, 29.54], [1.76, 8.58, 29.53], [0.25, 6.7, 28.73], [-3.41, 9.54, 28.68], [-0.31, 9.56, 28.45], [3.1, 6.68, 28.46], [-0.45, 4.25, 27.87], [-1.88, 7.63, 27.86], [1.39, 6.33, 26.6], [-2.94, 1.5, 26.61], [-0.15, 8.18, 25.87], [-2.21, 3.89, 25.85], [-5.02, 2.52, 25.57], [2.88, 8.28, 25.56], [-0.75, 5.82, 24.76], [-2.21, 9.21, 24.76], [1.07, 7.97, 23.67], [-10.41, 8.87, 23.67], [-0.46, 9.82, 22.88], [-2.56, 5.53, 22.86], [0.44, 5.62, 22.57], [-1.79, 1.27, 22.53], [-1.05, 7.46, 21.73], [-1.13, 3.66, 21.85], [0.68, 9.47, 20.65], [2.14, 6.15, 20.59], [0.56, 4.21, 20.05], [-2.86, 7.0, 20.04], [0.09, 7.05, 19.41], [-2.17, 2.75, 19.67], [-1.76, 8.58, 18.45], [-1.49, 5.1, 18.76], [-4.09, 3.34, 29.54], [-3.97, 7.15, 29.53], [-5.48, 5.27, 28.73], [-9.13, 8.11, 28.68], [-6.04, 8.12, 28.45], [-2.62, 5.24, 28.46], [-6.17, 2.82, 27.87], [-7.61, 6.19, 27.86], [-4.34, 4.9, 26.6], [-4.37, 8.66, 26.61], [-5.88, 6.75, 25.87], [-3.64, 11.05, 25.85], [-6.45, 9.68, 25.57], [-2.85, 6.84, 25.56], [-6.48, 4.38, 24.76], [-7.94, 7.77, 24.76], [-4.67, 6.57, 23.66], [-3.27, 3.15, 23.67], [-6.15, 8.43, 22.88], [-8.28, 4.11, 22.87], [-5.32, 4.19, 22.54], [-3.18, 8.49, 22.56], [-6.86, 6.03, 21.74], [-6.79, 2.29, 21.74], [-4.92, 8.28, 20.64], [-3.56, 4.63, 20.65], [-5.1, 2.78, 19.86], [-8.65, 5.76, 19.59], [-5.48, 5.92, 19.69], [-3.45, 10.18, 19.58], [-7.06, 7.76, 18.77], [-6.85, 4.21, 18.57], [-5.52, 10.5, 29.54], [-9.7, 5.71, 29.53], [-11.21, 3.84, 28.73], [-1.97, 2.38, 28.68], [1.12, 2.39, 28.45], [-8.35, 3.81, 28.46], [-7.61, 9.98, 27.87], [-0.45, 0.46, 27.86], [-10.06, 3.47, 26.6], [-10.1, 7.23, 26.61], [-11.61, 5.31, 25.87], [-9.37, 9.62, 25.85], [0.71, 3.95, 25.57], [-8.58, 5.41, 25.56], [-7.91, 11.55, 24.76], [-0.78, 2.05, 24.76], [-10.39, 5.13, 23.66], [-4.67, 10.33, 23.66], [0.98, 2.65, 22.87], [3.17, 6.94, 22.85], [-6.71, 11.37, 22.53], [-8.94, 7.08, 22.49], [-12.58, 4.56, 21.71], [-8.18, 9.46, 21.77], [-10.75, 6.66, 20.6], [-9.24, 3.43, 20.61], [-6.41, 10.09, 19.81], [2.85, 8.53, 19.8], [-11.38, 4.32, 19.49], [-9.26, 8.54, 19.75], [0.04, 2.05, 18.75], [-8.63, 10.87, 18.8]], "largest_force_eV_per_A": 0.023}, "notes_on_the_results": {"warnings": ["The joined cell has rearranged, moving an atom of Li in LiZn by 1.2 Å, and another search could end elsewhere."]}, "run_times": ["structure search with the learned potential PET-MAD and D3 (208 atoms): 346 s on 16 vCPUs (AMD EPYC).", "r²SCAN+rVV10 relaxation of a slab in our DFT code, 3 runs (96 to 208 atoms): 106 to 917 s each on 16 vCPUs (Intel Xeon).", "r²SCAN+rVV10 single point of a slab in our DFT code (208 atoms): 652 s on 60 vCPUs (Intel Xeon).", "r²SCAN+rVV10 single point of a slab in our DFT code, 2 runs (96 to 112 atoms): 123 to 367 s each on 16 vCPUs (Intel Xeon)."]}